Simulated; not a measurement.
{"formula": "Ba2MgPt4In3", "space_group": "P-4m2", "property": "electric field gradients and quadrupole couplings", "method": {"name": "r²SCAN", "program": "dft", "known_error": "These runs use's own PAW data, which differ from the ground state's."}, "notes": ["The gradients are for atoms at rest. Vzz is the tensor's principal value of largest size. A coupling is the size of eQVzz/h, for the isotope's tabulated quadrupole moment Q (Stone, IAEA, INDC(NDS)-0833, 2021). A site's number counts its element's sites in the structure's order.", "Spin–orbit coupling is left out, which can move the gradients at and beside Pt and In. In our tests it moved some heavy elements' by next to nothing, and Bi's in Bi₂Se₃ by over half."], "caution": "Some of these results are doubtful; see the notes after them.", "values": {"sites": {"Ba": {"Vzz_1e21_V_per_m2": 1.64, "asymmetry": 0.54, "isotope": "137Ba", "quadrupole_coupling_size_MHz": 9.34, "highest_NQR_line_MHz": 4.89}, "Mg": {"Vzz_1e21_V_per_m2": 1.19, "asymmetry": 0.0, "isotope": "25Mg", "quadrupole_coupling_size_MHz": 5.74, "highest_NQR_line_MHz": 1.72}, "Pt1": {"Vzz_1e21_V_per_m2": 17.7, "asymmetry": 0.0, "Vzz_axis": "along c"}, "Pt2": {"Vzz_1e21_V_per_m2": 19.3, "asymmetry": 0.0, "Vzz_axis": "along c"}, "Pt3": {"Vzz_1e21_V_per_m2": 13.9, "asymmetry": 0.97, "Vzz_axis": "at right angles to c"}, "In1": {"Vzz_1e21_V_per_m2": 4.88, "asymmetry": 0.0, "isotope": "115In", "quadrupole_coupling_size_MHz": 91.1, "highest_NQR_line_MHz": 15.2}, "In2": {"Vzz_1e21_V_per_m2": -5.58, "asymmetry": 0.11, "isotope": "115In", "quadrupole_coupling_size_MHz": 104, "highest_NQR_line_MHz": 17.3}}}, "structure": {"cell": {"a": 4.758, "c": 10.724}, "sites": [["Ba", "2g", 0, 0.5, 0.262], ["Mg", "1a", 0, 0, 0], ["Pt", "1c", 0.5, 0.5, 0.5], ["Pt", "1d", 0, 0, 0.5], ["Pt", "2g", 0, 0.5, 0.8735], ["In", "1b", 0.5, 0.5, 0], ["In", "2g", 0, 0.5, 0.6203]], "relaxed_in": "r²SCAN", "starting_structure": "a calculated one from the Alexandria database"}, "ground_state": {"method": "r²SCAN", "program": "dft", "energy_above_hull_meV_per_atom": 48, "magnetic_order": "none"}, "notes_on_the_results": {"notes": ["By Löwdin's projections in the DFT code, Pt1's d orbitals hold 9.17 electrons, and dxy + dx²−y² − (dxz + dyz)/2 − dz² is −0.05, with z along the axis of Vzz; Pt2's d orbitals hold 9.16 electrons, and dxy + dx²−y² − (dxz + dyz)/2 − dz² is −0.05, with z along the axis of Vzz; Pt3's d orbitals hold 9.26 electrons, and dxy + dx²−y² − (dxz + dyz)/2 − dz² is −0.10, with z along the axis of Vzz. These counts move charge from anions to cations, so they compare only between sites with like neighbours, and to about 0.03 electron. A positive imbalance makes Vzz more positive, but uneven p orbitals, which aren't counted, often outweigh it.", "The gradient at Pt1, Pt2 and Pt3 is what is left of large parts that cancel.", "At Ba, Mg, In1 and In2, a coarser mesh of k-points may change the gradient by up to a quarter, or by 0.04 × 10²¹ V/m² where it is small.", "We haven't compared a gradient at Pt1, Pt2 and Pt3 with measurement, so the known error doesn't cover it.", "Where the asymmetry is near 1, Vzz's sign and axis say little."]}, "run_times": {"this_property": ["r²SCAN single point with electric field gradients (10 atoms, 1,620 k-points): 3.7 min on 4 vCPUs (Intel Xeon).", "r²SCAN single point with electric field gradients on a coarser k-mesh as a check (10 atoms, 768 k-points): 78 s on 4 vCPUs (Intel Xeon).", "r²SCAN single point (10 atoms, 384 k-points): 45 s on 4 vCPUs (AMD EPYC).", "Together these used 23 vCPU-minutes."]}}